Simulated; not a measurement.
{"formula": "K2LiIF6", "space_group": "P-1", "property": "orbital make-up of the electronic states", "method": {"name": "r²SCAN, with Löwdin's projections of the states", "program": "our DFT code", "known_error": "In our tests on 61 crystals, our DFT code and VASP agreed within 0.05 eV on a centre and 1 point on a share nine times in ten, but another choice of orbitals often changes a share by 10 to 60% of itself, and typically moves a centre by 0.1 eV, or by 0.3 for an early metal's d and 0.7 for a metal's p."}, "notes": ["Our DFT code projects the states on free atoms' orbitals, made orthogonal by Löwdin's method, and our own script averages over energy, so counts and shares are approximate.", "A shell's centre is the mean energy of the middle 80% of its filled states, over all its element's atoms, and its marks are the means around their 10% and 90% points. Its count includes its share of the bonds, so a formally empty shell has one too.", "What a shell has below the lowest energy that is counted, as in the 2s bands of N, O and F, is left out, so its count can be short.", "Energies are from the valence-band top, and states are counted down to −12 eV, or −17 for K 3p. A shell may have gaps between its marks, so its centre is a mean and needn't be a level. Weight in a distant band can pull a mark far out, and the centre too.", "The shares of the highest filled and the lowest empty state are means over any states that are degenerate with them. Those within 0.3 eV can differ, since a flatter band nearby can outweigh that state.", "The rest of the states lies in shells that aren't named, such as most elements' outer s, or in no orbital, as between the atoms. Most metals' empty p shells aren't projected on, so their neighbours' counts and shares take in part of that weight.", "These states are calculated without spin–orbit coupling, which would split I 5p.", "The remaining notes are on the crystal's structure and ground state.", "The gap of a halide in r²SCAN is typically 25 to 35% too narrow, by our tests."], "caution": "The crystal's structure or ground state is in some doubt; see the notes after the results.", "values": {"filled_shells": {"K 3p": {"electrons_per_atom": 6.0, "centre_eV": -10.43, "lower_mark_eV": -10.5, "upper_mark_eV": -10.3}, "I 5p": {"electrons_per_atom": 3.0, "centre_eV": -3.19, "lower_mark_eV": -6.4, "upper_mark_eV": 0.0}, "F 2p": {"electrons_per_atom": 5.6, "centre_eV": -2.5, "lower_mark_eV": -5.1, "upper_mark_eV": -0.7}}, "shares_within_0.3_eV_of_the_valence_band_top_percent": {"I 5p": 62, "F 2p": 37, "the rest": 1}, "shares_within_0.3_eV_of_the_conduction_band_bottom_percent": {"I 5p": 62, "F 2p": 28, "the rest": 9}, "shares_of_the_highest_filled_state_percent": {"I 5p": 61, "F 2p": 38, "the rest": 1}, "shares_of_the_lowest_empty_state_percent": {"I 5p": 66, "F 2p": 28, "the rest": 6}}, "structure": {"cell": {"a": 4.956, "b": 6.243, "c": 6.477, "alpha": 111.16, "beta": 91.2, "gamma": 108.92}, "sites": [["K", "2i", 0.2662, 0.5643, 0.8149], ["Li", "1a", 0, 0, 0], ["I", "1f", 0.5, 0, 0.5], ["F", "2i", 0.1055, 0.8041, 0.5446], ["F", "2i", 0.1887, 0.3206, 0.0665], ["F", "2i", 0.3525, 0.9766, 0.1945]], "relaxed_in": "r²SCAN", "starting_structure": "a calculated one from the Alexandria database"}, "ground_state": {"method": "r²SCAN", "program": "our DFT code", "energy_above_hull_meV_per_atom": 83, "magnetic_order": "none"}, "notes_on_the_results": {"notes": ["The highest energy at which K 3p holds most of the states is −10.27 eV, and the next band begins 3.75 eV above that.", "The remaining notes are on the crystal's structure and ground state.", "The crystal's relaxation moved far from the starting structure."]}, "run_times": {"this_property": ["Our DFT code, r²SCAN single point with density of states (10 atoms, 150 k-points, 1,200-point k-mesh for the density of states): 40 s on 16 vCPUs (Intel Xeon)."]}}